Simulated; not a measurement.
{"formula": "Ca2PtPuO6", "space_group": "C2/m", "property": "magnetic ground state among collinear orders", "method": {"name": "r²SCAN", "program": "dft", "known_error": "On compounds of Ce, Yb and the actinides in our tests, it told rightly whether a magnet has a net moment or is an antiferromagnet in 29 of 41, and gave moments to 30 of 43 that have no magnetic order."}, "notes": ["The moments are spins alone, and a site's is that within a sphere whose radius is about 0.4 of its atom's shortest bond.", "A label such as O1 counts that element's sites, in the structure's order.", "The values with spin–orbit coupling rest on a further run, with no atom moved and the spins started along c. All the others leave it out. A small change in an actinide's spin doesn't show that the coupling matters little.", "A partly filled 5f shell has several states in r²SCAN, and a calculation can end in one that is up to 0.1 eV per atom above the lowest, with another gap and another ranking of the magnetic orders.", "The moments on plutonium are the spins alone, without the orbital moment, which opposes the spin and is usually as large or larger. The real moments on plutonium, and their order, may be quite different, or they may vanish.", "r²SCAN puts the filled 5f levels of plutonium too high and the empty ones too low, so the real gap may be much wider than r²SCAN's, as it was by 1.5 to 2 eV in our tests of three dioxides.", "With spin–orbit coupling a gap in r²SCAN is usually too narrow, so it needn't be nearer the real one than the gap without."], "caution": "Some of these results are doubtful; see the notes after them.", "values": {"magnetic_order": "antiferromagnetic", "kind_of_order_is_decided_in_this_method": false, "net_moment_μB_per_formula_unit": 0.0, "site_moments_μB": {"Pu": [2.05, -2.05], "O1": [0.11, -0.11], "O2": [0.06, -0.06]}, "with_spin_orbit": {"sizes_of_spin_moments_μB": {"Pu": 1.91}}, "without_it_on_the_same_k_points": {"sizes_of_spin_moments_μB": {"Pu": 2.05}}, "list_of_orders": [{"order": "the ground state's order (spins opposed in all of the Pu–Pu pairs at 5.08 Å, none at 5.58 Å and none at 6.13 Å)", "energy_meV_per_magnetic_atom": -0.6}, {"order": "spins opposed in all of the Pu–Pu pairs at 5.08 Å, all at 5.58 Å and half at 6.13 Å", "energy_meV_per_magnetic_atom": -0.2}, {"order": "parallel spins", "energy_meV_per_magnetic_atom": 0}, {"order": "spins opposed in all of the Pu–Pu pairs at 5.08 Å, none at 5.58 Å and all at 6.13 Å", "energy_meV_per_magnetic_atom": 0.6}]}, "structure": {"cell": {"a": 10.929, "b": 5.576, "c": 5.076, "beta": 114.41}, "sites": [["Ca", "4i", 0.2385, 0, 0.695], ["Pt", "2a", 0, 0, 0], ["Pu", "2d", 0, 0.5, 0.5], ["O", "4i", 0.328, 0, 0.1869], ["O", "8j", 0.0907, 0.2399, 0.3142]], "relaxed_in": "r²SCAN", "starting_structure": "a calculated one from the Alexandria database"}, "ground_state": {"method": "r²SCAN", "program": "dft", "energy_above_hull_meV_per_atom": 69}, "notes_on_the_results": {"notes": ["By their coarse meshes of k-points, the list's energies can be several meV off.", "The magnetic order is undecided, since the lowest states are too close to rank with confidence. One of them has a net moment of 2.0 μB per formula unit, and the values are for another. Spins are opposed in all of the Pu–Pu pairs at 5.08 Å and in none at 5.58 Å. The spins form alternating (001) layers, 4.6 Å apart.", "This is the lowest state found from seven collinear starts. The list's distances and energies, per Pu, are from rougher runs with fewer k-points, on the structure relaxed from parallel spins. With the full k-points, and relaxed only where that promised a gain, this state lies 0.5 meV per Pu below parallel spins. Relaxing this order promised next to no gain, so its structure is the one to which the parallel start relaxed. The gap depends on the order: in r²SCAN and on the same k-points, another state, with a net moment of 2.0 μB per formula unit, has a gap that is 0.29 eV narrower. The list leaves out further states, from +0.9 up."]}}